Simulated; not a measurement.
{"formula": "AgFeF5", "space_group": "C2/c", "property": "dielectric response", "method": {"name": "r²SCAN+U (U = 2.5 eV on Fe) finite displacements for the vibrations and the Born charges, by forces and Berry phases, and HSE06 perturbation theory for the electronic permittivity, at 0 K, in its magnetic order", "program": "dft", "known_error": "In our tests of this method on magnetic insulators in which HSE06 gave a value, most of them with a U, the electronic permittivity was typically 5% from the measured one (12 crystals, whose mean errors reached 10%), and the static one typically 7% (15, many measured at room temperature, whose mean errors reached 21%), but no tested crystal had a moment on a 4d or 5d metal."}, "notes": ["Perturbation theory here doesn't take r²SCAN with spin, so the electronic permittivity is HSE06's, on the same structure.", "The indices and the reflectance, at normal incidence, hold well below the gap and above the vibrations, and the polarisability is by Clausius and Mossotti's relation. A single permittivity is a mean over directions, and the single index and the reflectance follow from the mean electronic permittivity. The principal indices are listed lowest first, and the birefringence is their spread.", "Tensors have x along a and y in the plane of a and b, and a Born tensor is that of the atom at its site's listed position, with a row for each direction of the field. An element's sites are numbered in the structure's order.", "The listed frequencies are harmonic, at Γ and transverse, with each degenerate set given once. Stability away from Γ wasn't calculated.", "The remaining notes are on the crystal's structure and ground state.", "r²SCAN+U can choose the wrong magnetic order, or give one to a crystal that really has none."], "caution": "Some of these results are doubtful; see the notes after them.", "values": {"static_permittivity": 7.32, "electronic_permittivity": 2.95, "ionic_permittivity": 4.38, "refractive_index": 1.72, "principal_refractive_indices": [1.528, 1.733, 1.87], "birefringence": 0.342, "reflectance_below_the_gap": 0.07, "electronic_polarisability_Å3_per_formula_unit": 9.32, "static_permittivity_tensor": [[7.84, 0, 0.28], [0, 7.2, 0], [0.28, 0, 6.93]], "electronic_permittivity_tensor": [[2.95, 0, -0.18], [0, 3.5, 0], [-0.18, 0, 2.39]], "born_charges_e": [{"site": "Ag", "mean": 2.32, "tensor": [[2.38, -0.02, -0.6], [0.38, 2.88, -0.18], [-0.32, 0.01, 1.71]]}, {"site": "Fe", "mean": 4.05, "tensor": [[4.23, 0.26, 0.15], [-0.25, 4.37, 0.18], [-0.36, -0.16, 3.56]]}, {"site": "F1", "mean": -1.35, "tensor": [[-1.15, 0, 0.68], [0, -0.74, 0], [0.72, 0, -2.16]]}, {"site": "F2", "mean": -1.27, "tensor": [[-0.58, 0.01, 0], [-0.05, -2.68, 0.02], [0.03, 0, -0.54]]}, {"site": "F3", "mean": -1.24, "tensor": [[-2.15, 0.05, -0.12], [0.01, -0.57, 0.06], [-0.06, 0.02, -1.01]]}], "infrared_active_frequencies_cm-1": [52, 60, 95, 96, 129, 153, 158, 166, 166, 182, 203, 204, 212, 229, 311, 319, 341, 343, 387, 448, 470, 510, 531, 533], "permittivity_that_each_adds": [0.01, 0.0, 0.64, 0.0, 0.05, 0.01, 0.23, 0.02, 0.4, 0.0, 0.06, 0.16, 0.46, 0.52, 0.03, 0.03, 0.24, 0.05, 0.0, 0.61, 0.0, 0.25, 0.0, 0.61], "other_optical_frequencies_cm-1": [55, 70, 95, 120, 165, 217, 245, 253, 265, 292, 368, 391, 476, 539, 585], "highest_polar_longitudinal_frequency_cm-1": 667}, "structure": {"cell": {"a": 7.322, "b": 7.829, "c": 7.677, "beta": 115.61}, "sites": [["Ag", "4a", 0, 0, 0], ["Fe", "4b", 0, 0.5, 0], ["F", "4e", 0, 0.4649, 0.25], ["F", "8f", 0.0289, 0.2608, 0.9776], ["F", "8f", 0.2086, 0.0273, 0.3774]], "relaxed_in": "r²SCAN+U (U = 2.5 eV on Fe)", "starting_structure": "a calculated one, made by putting other elements into a structure from the Materials Project or the Crystallography Open Database and relaxing it with the learned potential PET-OMat"}, "ground_state": {"method": "r²SCAN+U", "program": "dft", "energy_above_hull_meV_per_atom": 19, "magnetic_order": "antiferromagnetic"}, "notes_on_the_results": {"notes": ["Of the 4.38 that the ions add to the mean permittivity, 0.64 comes from the vibration at 95 cm⁻¹ (kinetic energy 52% Ag, 32% F and 17% Fe), 0.61 from that at 448 cm⁻¹ (78% F and 20% Fe) and 0.61 from that at 533 cm⁻¹ (83% F and 13% Fe). The polar vibrations' mean frequency, weighted by what each adds and taken over inverse squares, is 181 cm⁻¹.", "The lowest optical vibration's kinetic energy is 48% Ag, 31% F and 21% Fe, and the highest one's 100% F.", "Where the gap without exact exchange is narrow or closed, as it is here, HSE06's electronic permittivity can be far off.", "The structure's symmetry forbids piezoelectricity.", "For comparison, the crystal was relaxed again and calculated wholly in PBEsol, with a U of 5 eV on Ag and 3.5 eV on Fe. Its volume there is 1.4% larger. Its gap on the k-mesh is then 1.61 eV. That gives a mean electronic permittivity of 4.16 and a static one of 9.05, with the lowest vibration at 43 cm⁻¹. That relaxation, and any run in PBEsol with phonons or Berry phases, count in this record's times, but not in its values.", "The remaining notes are on the crystal's structure and ground state.", "The crystal has moments on Ag, which has no U, and in our tests on such compounds the gap in r²SCAN+U was typically a third of HSE06's."]}, "run_times": {"this_property": ["r²SCAN+U finite-difference Γ-point phonons with their ground state (14 atoms, 128 k-points, spin-polarised): 13 min on 16 vCPUs (Intel Xeon).", "r²SCAN+U single point with Berry-phase polarisation, 23 runs (14 atoms, 245 k-points, spin-polarised): 17 to 68 s each on 16 vCPUs (Intel Xeon), summing to 18 min.", "HSE06 single point (14 atoms, 45 k-points, spin-polarised): 62 s on 16 vCPUs (Intel Xeon).", "HSE06 DFPT permittivity and Born charges with their ground state (14 atoms, 45 k-points, further k-points of its own for the field's response, spin-polarised): 10 min on 32 vCPUs (Intel Xeon).", "PBEsol+U single point, 4 runs (14 atoms, spin-polarised): from 10 s (30 k-points, light settings) to 17 s (48 k-points) on 4 vCPUs (AMD EPYC), summing to 54 s.", "PBEsol+U single point (14 atoms, 243 k-points, spin-polarised): 19 s on 16 vCPUs (AMD EPYC).", "PBEsol+U search for the lowest filling of the orbitals, 2 runs (14 atoms, 18 k-points, spin-polarised, light settings): 11 to 15 s each on 4 vCPUs (AMD EPYC).", "PBEsol+U relaxation (14 atoms, 48 k-points, spin-polarised, 7 steps): 15 s on 16 vCPUs (AMD EPYC).", "PBEsol+U single point with band energies, 3 runs (14 atoms, 243 k-points, spin-polarised): from 19 s (bands at 17 k-points) to 41 s (bands at 191 k-points) on 16 vCPUs (AMD EPYC), summing to 88 s.", "PBEsol+U DFPT Γ-point phonons, permittivity and Born charges with their ground state (14 atoms, 100 k-points, further k-points of its own for the field's response, spin-polarised): 6.4 min on 16 vCPUs (Intel Xeon).", "Together these used 16 vCPU-hours."]}}